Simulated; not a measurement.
{"formula": "YWN2", "space_group": "Pnma", "property": "relaxed structure and formation energy", "method": {"name": "r²SCAN", "program": "our DFT code", "known_error": "On compounds other than oxides and halides in our tests, it missed measured formation enthalpies by 0.06 eV per atom and volumes by 1.6% on average. Its competing phases and elements may have used any of our builds. Put on one zero, their energies agreed within 0.13 meV per atom in nine of ten, but about one magnetic run in fifty ended in another state."}, "notes": ["A learned potential took the relaxation's first steps, and DFT finished it. No distortion of lower symmetry was looked for, except any that an order of spins or orbitals brings, so the crystal may be unstable against one.", "The values with spin–orbit coupling rest on a further run, with no atom moved. All the others leave it out. In our tests on six compounds, our DFT code and VASP differed by 0.01 eV per atom on average in the coupling's effect on the formation energy.", "The hull is built from a list of measured and predicted phases of these elements, in the same method. Most of those were relaxed by a learned potential and then loosely by DFT, which in a few left the potential's cell as it was.", "In our tests the cohesive energies of 22 transition metals missed by 0.4 eV per atom on average, and a compound carries its elements' errors in proportion.", "The states at the Fermi level are averaged over about 0.1 eV.", "A label such as N1 counts that element's sites, in the structure's order.", "The formation energy is relative to hcp Y (ferromagnetic in r²SCAN, unlike the real metal; the moments lower that metal by about 40 meV per Y atom), bcc W and N₂ molecules.", "Our list of phases has no other structure of this formula, so none was compared."], "values": {"formation_energy_eV_per_atom": -1.258, "energy_above_hull_meV_per_atom": 0, "cohesive_energy_eV_per_atom": 6.67, "band_gap_eV": 0.0, "states_at_fermi_level_per_eV_per_atom": 0.06, "unenhanced_sommerfeld_coefficient_mJ_per_K2_per_mol_of_atoms": 0.13, "density_g_per_cm3": 10.43, "volume_Å3_per_atom": 11.97, "magnetic_order": "none", "formation_energy_with_spin_orbit_eV_per_atom": -1.243, "band_gap_with_spin_orbit_eV": 0.0, "states_at_fermi_level_with_spin_orbit_per_eV_per_atom": 0.05, "dimensions_of_bonding": 3, "is_polar": false, "nearest_neighbours_Å": {"W–N": 2.1, "Y–N": 2.32}, "neighbours": {"Y": "7 N at 2.32 to 2.44 Å, 7 W at 3.17 to 3.39 Å and 6 Y (2 at 3.19, 2 at 3.57 and 2 at 3.60 Å)", "W": "5 N at 2.10 to 2.25 Å, 4 W (2 at 2.63 and 2 at 3.19 Å) and 7 Y at 3.17 to 3.39 Å", "N1": "2 W at 2.10 and 2.25 Å and 4 Y (2 at 2.38 and 2 at 2.43 Å)", "N2": "3 W (1 at 2.14 and 2 at 2.15 Å) and 3 Y (1 at 2.32 and 2 at 2.44 Å)"}, "lowest_mixture_of_other_formulas": [{"formula": "YWN3", "space_group": "Pnma", "share_of_atoms": 0.625, "formation_energy_eV_per_atom": -1.223, "structure_is_from": "our own calculations"}, {"formula": "YN", "space_group": "Fm-3m", "share_of_atoms": 0.25, "formation_energy_eV_per_atom": -1.959, "structure_is_from": "the Materials Project"}, {"formula": "W", "share_of_atoms": 0.125}], "energy_above_that_mixture_meV_per_atom": -4}, "structure": {"cell": {"a": 5.715, "b": 3.191, "c": 10.5}, "sites": [["Y", "4c", 0.0785, 0.25, 0.1458], ["W", "4c", 0.4358, 0.25, 0.9065], ["N", "4c", 0.1651, 0.25, 0.7503], ["N", "4c", 0.2617, 0.25, 0.4927]], "relaxed_in": "r²SCAN", "before_relaxation": {"source": "a calculated one, made by putting other elements into a structure from the Materials Project or the Crystallography Open Database and relaxing it with the learned potential PET-OMat", "space_group": "Pnma", "cell": {"a": 5.722, "b": 3.197, "c": 10.559}, "sites": [["Y", "4c", 0.0795, 0.25, 0.1452], ["W", "4c", 0.4337, 0.25, 0.9047], ["N", "4c", 0.1648, 0.25, 0.7511], ["N", "4c", 0.2611, 0.25, 0.4932]]}}, "notes_on_the_results": {"notes": ["Through its 7 N, Y shares faces with 2 Y, edges with 4 Y and 7 W, and corners with 4 Y and 3 W. Through its 5 N, W shares edges with 7 Y and 2 W, and corners with 3 Y and 4 W (W–N–W 96 to 175°).", "No lower state came from starting with parallel spins.", "It has no gap, as the valence and conduction bands overlap, by at least 0.62 eV.", "With spin–orbit coupling it has no gap, as the valence and conduction bands overlap by at least 0.52 eV. Without it there is none, as they overlap by at least 0.62 eV. The two overlaps come from different k-points, so a change in them needn't all be the coupling's."]}, "run_times": {"relaxation_and_ground_state": ["The learned potential PET-MAD, first guess at the structure, which DFT may not use (16 atoms): 11 s on 4 vCPUs (Intel Xeon).", "Our DFT code, r²SCAN single point, 5 runs (16 atoms): from 7 s (180 k-points, light settings) to 22 s (504 k-points) on 4 vCPUs, summing to 76 s.", "Our DFT code, r²SCAN relaxation (16 atoms, 210 k-points, 8 steps): 24 s on 4 vCPUs (AMD EPYC 9R45).", "Our DFT code, r²SCAN single point with band energies, 2 runs (16 atoms, 240 k-points): 11 s (bands at 225 k-points) and 16 s (bands at 655 k-points) on 16 vCPUs (AMD EPYC).", "Our DFT code, r²SCAN single point with band energies, 2 runs (16 atoms, 240 k-points): 18 s (bands at 17 k-points) and 20 s (bands at 15 k-points) on 4 vCPUs (AMD EPYC).", "Our DFT code, r²SCAN single point with density of states (16 atoms, 135 k-points, 1,080-point k-mesh for the density of states): 7 s on 16 vCPUs (AMD EPYC).", "Our DFT code, r²SCAN+SOC single point with density of states (16 atoms, 135 k-points, 1,080-point k-mesh for the density of states): 47 s on 16 vCPUs (AMD EPYC).", "Our DFT code, r²SCAN+SOC single point with band energies (16 atoms, 135 k-points, bands at 15 k-points): 14 s on 16 vCPUs (AMD EPYC).", "Together these used 35 vCPU-minutes."]}}